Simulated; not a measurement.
{"formula": "HfTi2As2", "space_group": "P4/mbm", "property": "orbital make-up of the electronic states", "method": {"name": "r²SCAN, with Löwdin's projections of the states", "program": "our DFT code", "known_error": "In our tests on 61 crystals, our DFT code and VASP agreed within 0.05 eV on a centre and 1 point on a share nine times in ten, but another choice of orbitals often changes a share by 10 to 60% of itself, and typically moves a centre by 0.1 eV, or by 0.3 for an early metal's d and 0.7 for a metal's p."}, "notes": ["Our DFT code projects the states on free atoms' orbitals, made orthogonal by Löwdin's method, and our own script averages over energy, so counts and shares are approximate.", "A shell's centre is the mean energy of the middle 80% of its filled states, over all its element's atoms, and its marks are the means around their 10% and 90% points. Its count includes its share of the bonds, so a formally empty shell has one too.", "Energies are from the Fermi level, and states are counted down to −17 eV. A shell may have gaps between its marks, so its centre is a mean and needn't be a level. Weight in a distant band can pull a mark far out, and the centre too.", "Densities of states are of both spins, and are converged to about 5%, except beside narrow peaks and in dips. Those at the Fermi level are averaged over about 0.1 eV, so beside a steep edge they take in its tail.", "The rest of the states lies in shells that aren't named, such as most elements' outer s, or in no orbital, as between the atoms. Most metals' empty p shells aren't projected on, so their neighbours' counts and shares take in part of that weight.", "These states are calculated without spin–orbit coupling, which would split Hf 5d."], "structure": {"cell": {"a": 7.05, "c": 3.399}, "sites": [["Hf", "2a", 0, 0, 0], ["Ti", "4h", 0.1486, 0.6486, 0.5], ["As", "4g", 0.3542, 0.8542, 0]], "relaxed_in": "r²SCAN", "starting_structure": "a calculated one from the Alexandria database"}, "values": {"filled_shells": {"Hf 5d": {"electrons_per_atom": 3.2, "centre_eV": -2.43, "lower_mark_eV": -7.6, "upper_mark_eV": -0.5}, "Ti 3d": {"electrons_per_atom": 3.0, "centre_eV": -2.12, "lower_mark_eV": -6.1, "upper_mark_eV": -0.5}, "As 4s": {"electrons_per_atom": 1.5, "centre_eV": -12.24, "lower_mark_eV": -13.4, "upper_mark_eV": -9.2}, "As 4p": {"electrons_per_atom": 3.7, "centre_eV": -4.4, "lower_mark_eV": -6.4, "upper_mark_eV": -2.2}}, "states_at_the_fermi_level_per_eV_per_atom": 0.44, "mean_states_per_eV_per_atom_in_ranges_from_the_fermi_level": {"−1.5 to 0 eV": 0.63, "−0.3 to 0 eV": 0.43, "0 to 0.3 eV": 0.58, "0 to 1.5 eV": 0.94}, "shares_at_the_fermi_level_percent": {"Ti 3d": 59, "Hf 5d": 28, "As 4p": 6, "As 4s": 1, "the rest": 5}, "states_at_the_fermi_level_per_eV_per_atom_of_its_element": {"Hf 5d": 0.62, "Ti 3d": 0.65, "As 4s": 0.008, "As 4p": 0.071}}, "ground_state": {"method": "r²SCAN", "program": "our DFT code", "energy_above_hull_meV_per_atom": 106, "magnetic_order": "none"}, "repeats": [{"of": "the analysis of the shells", "report": ["Our own script projected VASP's r²SCAN states of our DFT code's structure on free atoms' orbitals, made orthogonal by Löwdin's method, so counts and shares are approximate.", "Filled states per atom, of the shells that this analysis covers, with their centre, and in brackets their mean energies around the 10% and the 90% mark: Hf 5d, 3.2 electrons at −2.40 eV (−7.45 to −0.50); Ti 3d, 3.0 electrons at −2.10 eV (−5.97 to −0.45); As 4s, 1.5 electrons at −12.25 eV (−13.39 to −9.37); As 4p, 3.8 electrons at −4.39 eV (−6.37 to −2.21).", "Energies are from the Fermi level, and states are counted down to −17 eV. A shell may have gaps between its marks, and a little weight in a distant band can pull either one far out."]}, {"of": "the analysis of the Fermi level", "report": ["Our own script projected VASP's r²SCAN states of our DFT code's structure on free atoms' orbitals, made orthogonal by Löwdin's method, so counts and shares are approximate.", "States at the Fermi level, per eV and per atom of each element: Hf 5d 0.620, Ti 3d 0.648, As 4s 0.007 and As 4p 0.071. So the states there are 28% Hf 5d, 59% Ti 3d, 1% As 4s, 6% As 4p and 5% in other orbitals.", "All the states, of both spins, per eV and atom: 0.437 at the Fermi level. Below it they average 0.440 over 0.3 eV and 0.637 over 1.5 eV, and above it 0.579 and 0.946.", "Within 1.5 eV of the Fermi level, and averaged over about 0.1 eV, that density is highest (1.50) at the upper end of that range. It is lowest (0.40) at −0.40 eV."]}], "notes_on_the_results": {"notes": ["Within 1.5 eV of the Fermi level the density of states, per eV and atom and averaged over about 0.1 eV, is highest (1.50) at the upper end of that range. Within 1.5 eV of the Fermi level it is lowest (0.40) at −0.40 eV."]}, "run_times": {"this_property": ["Our DFT code, r²SCAN single point with density of states (10 atoms, 275 k-points, 1,900-point k-mesh for the density of states): 30 s on 16 vCPUs (Intel Xeon)."]}}